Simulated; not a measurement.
{"formula": "LaPt2In2", "space_group": "I4/mmm", "property": "orbital make-up of the electronic states", "method": {"name": "r²SCAN, with Löwdin's projections of the states", "program": "our DFT code", "known_error": "In our tests on 61 crystals, our DFT code and VASP agreed within 0.05 eV on a centre and 1 point on a share nine times in ten, but another choice of orbitals often changes a share by 10 to 60% of itself, and typically moves a centre by 0.1 eV, or by 0.3 for an early metal's d and 0.7 for a metal's p."}, "notes": ["Our DFT code projects the states on free atoms' orbitals, made orthogonal by Löwdin's method, and our own script averages over energy, so counts and shares are approximate.", "A shell's centre is the mean energy of the middle 80% of its filled states, over all its element's atoms, and its marks are the means around their 10% and 90% points. Its count includes its share of the bonds, so a formally empty shell has one too.", "Energies are from the Fermi level, and states are counted down to −12 eV, or −17 for La 5d, In 5s and In 5p. A shell may have gaps between its marks, so its centre is a mean and needn't be a level. Weight in a distant band can pull a mark far out, and the centre too.", "Densities of states are of both spins, and are converged to about 5%, except beside narrow peaks and in dips. Those at the Fermi level are averaged over about 0.1 eV, so beside a steep edge they take in its tail.", "The rest of the states lies in shells that aren't named, such as most elements' outer s, or in no orbital, as between the atoms. Most metals' empty p shells aren't projected on, so their neighbours' counts and shares take in part of that weight.", "The d shell of La is wide enough to take in part of the neighbours' states, so its weight in the filled states and at the Fermi level can be too high.", "The f shell of La is empty in the free atom, so its count is mixed in from other states, and its weight in the filled states and at the Fermi level depends much on the projection.", "These states are calculated without spin–orbit coupling, which would split In 5p and Pt 5d."], "values": {"filled_shells": {"La 5d": {"electrons_per_atom": 1.9, "centre_eV": -2.61, "lower_mark_eV": -5.6, "upper_mark_eV": -0.3}, "La 4f": {"electrons_per_atom": 0.2, "centre_eV": -1.95, "lower_mark_eV": -4.3, "upper_mark_eV": -0.1}, "Pt 5d": {"electrons_per_atom": 9.0, "centre_eV": -3.32, "lower_mark_eV": -4.6, "upper_mark_eV": -1.8}, "In 5s": {"electrons_per_atom": 1.1, "centre_eV": -6.12, "lower_mark_eV": -8.9, "upper_mark_eV": -1.4}, "In 5p": {"electrons_per_atom": 2.1, "centre_eV": -3.55, "lower_mark_eV": -7.5, "upper_mark_eV": -0.4}}, "states_at_the_fermi_level_per_eV_per_atom": 0.64, "mean_states_per_eV_per_atom_in_ranges_from_the_fermi_level": {"−1.5 to 0 eV": 0.52, "−0.3 to 0 eV": 0.6, "0 to 0.3 eV": 0.65, "0 to 1.5 eV": 0.5}, "shares_at_the_fermi_level_percent": {"In 5p": 34, "La 5d": 24, "Pt 5d": 22, "In 5s": 5, "La 4f": 4, "the rest": 11}, "states_at_the_fermi_level_per_eV_per_atom_of_its_element": {"La 5d": 0.77, "La 4f": 0.13, "Pt 5d": 0.35, "In 5s": 0.081, "In 5p": 0.54}}, "structure": {"cell": {"a": 4.324, "c": 12.114}, "sites": [["La", "2a", 0, 0, 0], ["Pt", "4e", 0, 0, 0.3911], ["In", "4d", 0, 0.5, 0.25]], "relaxed_in": "r²SCAN", "starting_structure": "a calculated one from the Alexandria database"}, "ground_state": {"method": "r²SCAN", "program": "our DFT code", "energy_above_hull_meV_per_atom": 25, "magnetic_order": "none"}, "notes_on_the_results": {"notes": ["Within 1.5 eV of the Fermi level the density of states, per eV and atom and averaged over about 0.1 eV, is highest (0.65) at +0.05 eV. It stays above half of that from −1.68 to +1.28 eV, which reaches beyond those 1.5 eV. Within 1.5 eV of the Fermi level it is lowest (0.28) at +1.40 eV.", "The remaining notes are on the crystal's structure and ground state.", "The crystal lies 25 meV per atom above another structure of this formula, one built by analogy with a form of PrPt₂In₂, in space group P2_1/m."]}, "run_times": {"this_property": ["Our DFT code, r²SCAN single point with density of states (5 atoms, 9×9×9 k-mesh, 16×16×16 k-mesh for the density of states): 41 s on 4 vCPUs (Intel Xeon)."]}}